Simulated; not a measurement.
{"formula": "KPrP4O12", "space_group": "P2_1", "property": "large polarons", "method": {"name": "r²SCAN, by Fröhlich's model and Feynman's solution of it, from the band masses, the Born charges and the vibrations at Γ", "program": "our DFT code", "known_error": "In our tests on six simple semiconductors and halides, the electrons' coupling lay within 20% of the value that follows from measurements in five (listed by Devreese, arXiv:cond-mat/0004497) and was half of it in CuCl (whose measured phonon we took from memory), and holes, edges of d or f bands and compounds of Pb, Bi or Po weren't tested; none of those tests used our PAW files with 4f in the core."}, "notes": ["With 4f held in the core, the band edges are those of the other electrons, and the real crystal may have a 4f level between them.", "Masses are in electron masses, at the polar phonons' energy from each band edge, and α is the Fröhlich coupling. The model leaves out short-range forces, which can trap a carrier whatever its α.", "Here k is in the reciprocal vectors of the cell that is given.", "The remaining notes are on the crystal's structure and ground state.", "Pr is calculated as trivalent, with its 4f electrons held in the core, so their moment and levels are left out. Its PAW file is pslibrary's, regenerated with an added f projector that was set by agreement with VASP.", "Pr's filled 4f level can really lie above the anions' bands, and narrow the gap greatly.", "The gap in r²SCAN is usually too narrow, unless a real 4f level lies inside it."], "structure": {"cell": {"a": 7.317, "b": 8.514, "c": 8.06, "beta": 92.02}, "sites": [["K", "2a", 0.2301, -0.0111, 0.2797], ["Pr", "2a", 0.2654, 0.3043, 0.7573], ["P", "2a", 0.0664, 0.9275, 0.9001], ["P", "2a", 0.1223, 0.5577, 0.3965], ["P", "2a", 0.3972, 0.7268, 0.8946], ["P", "2a", 0.4983, 0.9521, 0.6196], ["O", "2a", 0.039, 0.7113, 0.3495], ["O", "2a", 0.0442, 0.423, 0.2742], ["O", "2a", 0.0621, 0.3956, 0.9646], ["O", "2a", 0.1097, 0.5, 0.5697], ["O", "2a", 0.1848, 0.0681, 0.9253], ["O", "2a", 0.1869, 0.7737, 0.8698], ["O", "2a", 0.3304, 0.0512, 0.612], ["O", "2a", 0.3312, 0.5653, 0.3456], ["O", "2a", 0.417, 0.5674, 0.822], ["O", "2a", 0.4592, 0.7567, 0.0699], ["O", "2a", 0.4707, 0.3505, 0.5273], ["O", "2a", 0.4916, 0.3501, 0.2145]], "relaxed_in": "r²SCAN", "starting_structure": "a measured one from the Crystallography Open Database"}, "values": {"electron_frohlich_coupling": 3.04, "electron_polaron_binding_meV": 180, "electron_polaron_mass_m_e": 1.2, "hole_frohlich_coupling": 9.53, "hole_polaron_binding_meV": null, "hole_polaron_mass_m_e": null, "mean_longitudinal_polar_phonon_meV": 57}, "ground_state": {"method": "r²SCAN", "program": "our DFT code", "energy_above_hull_meV_per_atom": 0, "magnetic_order_without_4f_moments": "none"}, "notes_on_the_results": {"notes": ["ε∞ is 2.56 and ε₀ is 6.41, and 1/ε∞ − 1/ε₀, as a mean over directions, is 0.235. The longitudinal polar modes that screen most lie between 22 and 162 meV. One mean stands for them only roughly.", "Electrons, at Γ: the conductivity mass is 0.60, and α uses ⟨√m⟩² = 0.59. Summed over the polar modes, α is 3.04, and with a mean phonon of 57 meV the length √(ħ/2mω) is 10.7 Å. The polaron is bound by 180 meV, and its mass is 1.2.", "Holes, at a point near k = (0.39, 0, 0.39): the conductivity mass is 6.1, and α uses ⟨√m⟩² = 6.0, over 2 bands. Summed over the polar modes, α is 9.53, and with a mean phonon of 58 meV the length √(ħ/2mω) is 3.3 Å. The polaron is bound by 727 meV, and its mass is 860. With the band's anisotropy, the coupling adds to the polaron's mass, to first order, as α = 12.42 would in a round band. The bands' mixing, which is left out, would make the polaron heavier. By direction and band, the masses run from about 2.5 to 40 or more, so one mass stands for them only roughly. The polaron's binding and mass count as no value, since so strongly coupled a carrier may well trap itself and hop, which a large polaron's model doesn't describe. At Γ the valence bands are within 0.03 eV of this edge, which a parabola with that conductivity mass wouldn't be, so the holes' values are rough.", "Each band within 0.12 eV of an edge is calculated out to 0.4 Å⁻¹ from it, and interpolated smoothly between the calculated directions. The conductivity mass is from the carriers' mean squared speed in those bands, by Boltzmann's weights. Their kT is set to two fifths of the phonons' energy, so that a parabolic band's current would be carried at that energy.", "For the coupling and the range of masses, a band is taken as a parabola in each direction, which understates α and the polaron's mass where it flattens further out. Where it doesn't reach the phonons' energy, the parabola is fitted where it comes nearest to that, and is rough. In the coupling, a split-off band counts by its Boltzmann factor at 300 K, or is left out if it's over 0.04 eV away and flat in some direction. A polaron's mass is the conductivity mass times the factor that Feynman's whole solution gives for the ellipsoid that best fits its band."]}, "run_times": {"this_property": ["Our DFT code, r²SCAN DFPT Γ-point phonons, permittivity and Born charges with their ground state (36 atoms, 24 k-points): 40 min on 16 vCPUs (Intel Xeon).", "Our DFT code, r²SCAN single point with band energies, 2 runs (36 atoms, 24 k-points): 35 s (bands at 197 k-points) and 44 s (bands at 105 k-points) on 16 vCPUs.", "Our DFT code, r²SCAN single point with band energies (36 atoms, 24 k-points, bands at 1 k-point): 20 s on 4 vCPUs (AMD EPYC).", "Together these used 11 vCPU-hours."]}}